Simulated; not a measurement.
{"formula": "Sc3Bi2Sb", "space_group": "Immm", "property": "relaxed structure and formation energy", "method": {"name": "r²SCAN+rVV10", "program": "our DFT code"}, "notes": ["A learned potential took the relaxation's first steps, and DFT finished it. No distortion of lower symmetry was looked for, except any that an order of spins or orbitals brings, so the crystal may be unstable against one.", "The values with spin–orbit coupling rest on a further run, with no atom moved. All the others leave it out. In our tests on six compounds, our DFT code and VASP differed by 0.01 eV per atom on average in the coupling's effect on the formation energy.", "The hull is built from a list of measured and predicted phases of these elements, in the same method. Most of those were relaxed by a learned potential and then loosely by DFT, which in a few left the potential's cell as it was.", "In our tests the cohesive energies of 22 transition metals missed by 0.4 eV per atom on average, and a compound carries its elements' errors in proportion.", "Without spin–orbit coupling, which lowers free atoms of Tl, Pb, Bi and Po, the cohesive energy is too high.", "The states at the Fermi level are averaged over about 0.1 eV.", "A label such as Sc1 counts that element's sites, in the structure's order.", "The formation energy is relative to hcp Sc (ferromagnetic in r²SCAN+rVV10, unlike the real metal; the moments lower that metal by about 40 meV per Sc atom), rhombohedral Bi and rhombohedral Sb.", "Our list of phases has no other structure of this formula, so none was compared."], "values": {"formation_energy_eV_per_atom": -0.947, "energy_above_hull_meV_per_atom": 8, "cohesive_energy_eV_per_atom": 4.37, "band_gap_eV": 0.0, "states_at_fermi_level_per_eV_per_atom": 0.16, "unenhanced_sommerfeld_coefficient_mJ_per_K2_per_mol_of_atoms": 0.37, "density_g_per_cm3": 7.12, "volume_Å3_per_atom": 26.22, "magnetic_order": "none", "formation_energy_with_spin_orbit_eV_per_atom": -0.936, "band_gap_with_spin_orbit_eV": 0.0, "states_at_fermi_level_with_spin_orbit_per_eV_per_atom": 0.17, "dimensions_of_bonding": 3, "is_polar": false, "nearest_neighbours_Å": {"Sc–Sb": 2.93, "Sc–Bi": 2.97}, "neighbours": {"Sc1": "2 Sb at 2.97 Å and 4 Bi at 2.98 Å", "Sc2": "2 Sb at 2.93 Å and 4 Bi (2 at 2.97 and 2 at 3.00 Å)", "Bi": "6 Sc (2 at 2.97, 2 at 2.98 and 2 at 3.00 Å) [octahedron]", "Sb": "6 Sc (4 at 2.93 and 2 at 2.97 Å) [octahedron]"}, "lowest_mixture_of_other_formulas": [{"formula": "Sc2BiSb", "space_group": "P6_3/mmc", "share_of_atoms": 0.667, "formation_energy_eV_per_atom": -1.001, "structure_is_by_analogy": true}, {"formula": "ScBi", "space_group": "P6_3/mmc", "share_of_atoms": 0.333, "formation_energy_eV_per_atom": -0.864, "structure_is_from": "our own calculations"}], "energy_above_that_mixture_meV_per_atom": 8}, "structure": {"cell": {"a": 4.199, "b": 5.943, "c": 12.611}, "sites": [["Sc", "2a", 0, 0, 0], ["Sc", "4i", 0, 0, 0.3375], ["Bi", "4j", 0.5, 0, 0.1679], ["Sb", "2d", 0.5, 0, 0.5]], "relaxed_in": "r²SCAN+rVV10", "before_relaxation": {"source": "a calculated one from the Alexandria database", "space_group": "Immm", "cell": {"a": 4.222, "b": 5.981, "c": 12.725}, "sites": [["Sc", "2a", 0, 0, 0], ["Sc", "4i", 0, 0, 0.3383], ["Bi", "4j", 0.5, 0, 0.1683], ["Sb", "2d", 0.5, 0, 0.5]]}}, "notes_on_the_results": {"notes": ["The relaxed crystal is itself among the listed phases, one from Alexandria.", "No lower state came from starting with parallel spins.", "Its electrons could fill whole bands, but these overlap the next by at least 1.19 eV."], "on_the_method": {"known_error": "On compounds with a large volume per atom in our tests, it missed measured formation enthalpies by 0.06 eV per atom and volumes by 1.7% on average. Its competing phases and elements may have used any of our builds. Put on one zero, their energies agreed within 0.13 meV per atom in nine of ten, but about one magnetic run in fifty ended in another state."}}, "run_times": {"relaxation_and_ground_state": ["The learned potential PET-MAD, first guess at the structure, which DFT may not use (6 atoms): 17 s on 4 vCPUs (Intel Xeon).", "Our DFT code, r²SCAN+rVV10 single point, 5 runs (6 atoms): from 6 s (192 k-points, light settings) to 10 s (540 k-points) on 4 vCPUs (AMD EPYC), summing to 41 s.", "Our DFT code, r²SCAN+rVV10 relaxation (6 atoms, 243 k-points, 5 steps): 9 s on 16 vCPUs (AMD EPYC).", "Our DFT code, r²SCAN+rVV10 single point with band energies (6 atoms, 320 k-points, bands at 233 k-points): 9 s on 16 vCPUs (AMD EPYC).", "Our DFT code, r²SCAN+rVV10 single point with density of states (6 atoms, 135 k-points, 1,080-point k-mesh for the density of states): 8 s on 16 vCPUs (AMD EPYC).", "Our DFT code, r²SCAN+rVV10+SOC single point with density of states (6 atoms, 135 k-points, 1,080-point k-mesh for the density of states): 17 s on 16 vCPUs (AMD EPYC).", "Together these used 15 vCPU-minutes."]}}